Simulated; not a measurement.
{"formula": "U2CmO6", "space_group": "Cc", "property": "magnetic ground state among collinear orders", "method": {"name": "r²SCAN+U (U = 1 eV on uranium)", "program": "dft", "known_error": "On oxides and halides of Ce and uranium we have tested it on only two measured magnets, which are too few to give its error. Its competing phases and elements may have used any of our builds. Put on one zero, their energies agreed within 0.13 meV per atom in nine of ten, but about one magnetic run in fifty ended in another state."}, "notes": ["The moments are spins alone, and a site's is that within a sphere whose radius is about 0.4 of its atom's shortest bond.", "A label such as U1 counts that element's sites, in the structure's order.", "The values with spin–orbit coupling rest on a further run, with no atom moved and the spins started along c. All the others leave it out. A small change in an actinide's spin doesn't show that the coupling matters little.", "Nearly all the compounds of Cm from which the hull is built are copies of like elements' compounds, so a missing competing phase is likelier than usual.", "The moments on uranium are the spins alone, without the orbital moment, which opposes the spin and is usually as large or larger. The real moments on uranium, and their order, may be quite different, or they may vanish.", "In our tests on UO₂, CeO₂ and CeF₃, the gap in r²SCAN+U was about 1 to 3 eV too narrow (against the measured gaps in Chen and Kaltsoyannis, J. Phys. Chem. C 126, 11426, 2022; Lukens et al., Chemical Science, 2023; and Itoh et al., Journal of Luminescence, 2009).", "With spin–orbit coupling a gap in r²SCAN+U is usually too narrow, so it needn't be nearer the real one than the gap without.", "With a U, an order of the f orbitals can distort a crystal far more than it really does."], "caution": "Some of these results are doubtful; see the notes after them.", "values": {"magnetic_order": "ferromagnetic", "kind_of_order_is_decided_in_this_method": false, "net_moment_μB_per_formula_unit": 10.0, "magnetisation_T": 0.95, "site_moments_μB": {"U1": 1.65, "U2": 0.93, "Cm": 6.45, "O4": -0.03, "O2": -0.03, "O1": -0.04}, "with_spin_orbit": {"sizes_of_spin_moments_μB": {"U": {"from": 0.85, "to": 1.54}, "Cm": 6.27}, "net_spin_moment_μB_per_formula_unit": 9.63}, "without_it_on_the_same_k_points": {"sizes_of_spin_moments_μB": {"U": {"from": 0.93, "to": 1.65}, "Cm": 6.45}, "net_spin_moment_μB_per_formula_unit": 10.0}, "list_of_orders": [{"order": "spins opposed in none of the Cm–U1 pairs at 3.74 Å, none of the U1–U2 pairs at 3.78 Å, half of the Cm–U1 pairs at 3.83 Å and none of the U1–U2 pairs at 5.43 Å", "energy_meV_per_magnetic_atom": -4.3}, {"order": "spins opposed in none of the Cm–U1 pairs at 3.74 Å, half of the U1–U2 pairs at 3.78 Å, half of the Cm–U1 pairs at 3.83 Å and half of the U1–U2 pairs at 5.43 Å", "energy_meV_per_magnetic_atom": -4.2}, {"order": "spins opposed in none of the Cm–U1 pairs at 3.74 Å, none of the U1–U2 pairs at 3.78 Å, half of the Cm–U1 pairs at 3.83 Å and all of the U1–U2 pairs at 5.43 Å", "energy_meV_per_magnetic_atom": -4.2}, {"order": "spins opposed in all of the Cm–U1 pairs at 3.74 Å, half of the U1–U2 pairs at 3.78 Å, half of the Cm–U1 pairs at 3.83 Å and half of the U1–U2 pairs at 5.43 Å", "energy_meV_per_magnetic_atom": -1.6}, {"order": "parallel spins", "energy_meV_per_magnetic_atom": 0}, {"order": "Cm opposed to U (spins opposed in all of the Cm–U1 pairs at 3.74 Å, none of the U1–U2 pairs at 3.78 Å, all of the Cm–U1 pairs at 3.83 Å and none of the U1–U2 pairs at 5.43 Å)", "energy_meV_per_magnetic_atom": 3.3}]}, "structure": {"cell": {"a": 19.622, "b": 3.907, "c": 6.81, "beta": 109.95}, "sites": [["U", "4a", 0, 0.2378, 0], ["U", "4a", 0.167, 0.2525, 0.5003], ["Cm", "4a", 0.3343, 0.2555, 0.0006], ["O", "4a", 0.05, 0.2688, 0.3832], ["O", "4a", 0.1291, 0.2217, 0.1294], ["O", "4a", 0.1979, 0.2763, 0.8657], ["O", "4a", 0.2801, 0.2385, 0.6144], ["O", "4a", 0.3792, 0.243, 0.3774], ["O", "4a", 0.4668, 0.2658, 0.1318]], "relaxed_in": "r²SCAN+U (U = 1 eV on uranium)", "starting_structure": "a guess, made by putting other elements into another crystal's structure, with its cell estimated from like compounds, by learned potentials and a fit to DFT's volumes"}, "ground_state": {"method": "r²SCAN+U", "program": "dft", "energy_above_hull_meV_per_atom": 11}, "notes_on_the_results": {"notes": ["By their coarse meshes of k-points, the list's energies can be several meV off.", "The crystal's relaxation began in space group P-3m1 with 9 atoms in the primitive cell, and didn't keep that symmetry.", "The magnetic order is undecided, since an order that lay near or below parallel spins in rougher runs has no final run on this structure. The values are for the lowest that has one.", "This is the lowest state found from 18 collinear starts. The list's distances and energies, per U or Cm atom, are from rougher runs with fewer k-points, on the structure to which parallel spins first relaxed. With the two compared states relaxed and with the full k-points, the best other state (spins opposed in none of the Cm–U1 pairs at 3.74 Å, half of U1–U2 at 3.78 Å, half of Cm–U1 at 3.83 Å and half of U1–U2 at 5.43 Å) lies 1.4 meV per U or Cm atom higher. The list leaves out further states, from −4.1 up.", "Parallel spins gain 16.9 meV per U or Cm atom by a distortion that changes the crystal's symmetry, to which an opposed order led. Much of that gain may come from another filling of the f orbitals, and not from the atoms' moves.", "Another order, which lay 4.3 meV per U or Cm atom below parallel spins in the rougher runs, has no final run on this state's structure. So their lead may be smaller.", "The electrons with a U may settle in several states, and this is the lowest that a search found in this cell. The orbitals with a U have less symmetry than the starting structure, and the atoms were free to follow. A run that starts from free atoms' orbitals, with high parallel spins, ends instead in a metal. Before DFT's relaxation, which may have begun from a structure that a learned potential had relaxed, that lies 33 meV per atom above the lowest state that a search of the orbitals finds."]}}